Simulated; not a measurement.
{"formula": "Li2CaUCl8", "space_group": "P-1", "property": "band gap", "method": {"name": "HSE06, without phonons or spin–orbit coupling", "program": "dft", "known_error": "We have no test on such magnets, and in our tests on four magnetic dioxides of actinides HSE06 missed the measured gap by 0.3 eV on average."}, "notes": ["Spin–orbit coupling, which is left out, splits a partly filled f shell, and may change this gap markedly.", "Coordinates of k are in the reciprocal axes of the conventional cell.", "The remaining notes are on the crystal's structure and ground state.", "The ground state's moments on uranium are the spins alone, without the orbital moments that spin–orbit coupling brings. The real moments on uranium, and their order, may be quite different, or they may vanish.", "r²SCAN+U can choose the wrong magnetic order, or give one to a crystal that really has none."], "caution": "The crystal's structure or ground state is in some doubt; see the notes after the results.", "structure": {"cell": {"a": 6.485, "b": 6.608, "c": 8.297, "alpha": 73.74, "beta": 89.99, "gamma": 78.13}, "sites": [["Li", "2i", 0.4491, 0.3628, 0.1702], ["Ca", "1a", 0, 0, 0], ["U", "1b", 0, 0, 0.5], ["Cl", "2i", 0.1116, 0.2257, 0.687], ["Cl", "2i", 0.117, 0.2383, 0.2036], ["Cl", "2i", 0.3725, 0.7489, 0.557], ["Cl", "2i", 0.3826, 0.7374, 0.0529]], "relaxed_in": "r²SCAN+U (U = 1 eV on uranium)", "starting_structure": "a calculated one from the Alexandria database"}, "values": {"band_gap_eV": 3.28, "gap_type": "direct", "valence_top_at": "Γ", "conduction_bottom_at": "Γ", "least_direct_gap_eV": 3.28, "band_gap_with_spin_orbit_eV": null, "sizes_of_the_largest_moments_within_atomic_spheres_μB": {"U": 1.86}}, "ground_state": {"method": "r²SCAN+U", "program": "dft", "energy_above_hull_meV_per_atom": 29, "band_gap_eV": 1.86, "band_gap_with_spin_orbit_eV": 1.76, "magnetic_order": "ferromagnetic", "kind_of_order_is_decided_in_this_method": false}, "notes_on_the_results": {"notes": ["Both edges belong to the majority spin.", "The conduction bands are as low at the zone-boundary point k = (0.5, 0, −0.5), to within 0.01 eV.", "HSE06 with spin–orbit coupling isn't set up here for magnets. The change that the coupling makes in r²SCAN+U would leave a gap of 3.17 eV, but what it does to this partly filled shell there needn't hold in HSE06.", "The remaining notes are on the crystal's structure and ground state.", "The magnetic order is undecided, since the lowest states are too close to rank with confidence."]}, "run_times": {"this_property": ["HSE06 single point with band energies, 2 runs (12 atoms, 24 k-points, bands at 4 k-points, spin-polarised): 15 to 17 min each on 16 vCPUs (Intel Xeon).", "PBEsol+U single point, 2 runs (12 atoms, 12 k-points, spin-polarised): 24 s to 3.3 min each on 4 vCPUs (Intel Xeon).", "PBEsol+U search for the lowest filling of the orbitals (12 atoms, 12 k-points, spin-polarised, light settings): 3.7 min on 4 vCPUs (Intel Xeon).", "Together these used 9.1 vCPU-hours."]}}